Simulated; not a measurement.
{"formula": "Ti3PdPt2In2Al", "space_group": "Amm2", "property": "electric field gradients and quadrupole couplings", "method": {"name": "r²SCAN", "program": "our DFT code", "known_error": "These runs use our DFT code's usual PAW data, as the ground state did."}, "notes": ["The gradients are for atoms at rest. Vzz is the tensor's principal value of largest size. A coupling is the size of eQVzz/h, for the isotope's tabulated quadrupole moment Q (Stone, IAEA, INDC(NDS)-0833, 2021). A site's number counts its element's sites in the structure's order.", "Spin–orbit coupling is left out, which can move the gradients at and beside Pt and In. In our tests it moved some heavy elements' by next to nothing, and Bi's in Bi₂Se₃ by over half.", "We haven't compared a gradient at Pt with measurement, so the known error doesn't cover it.", "The gradients are those of the magnetic state, whose order, uneven filling of the orbitals or slight distortion can give a site a gradient or an asymmetry that the structure's symmetry forbids. Where it makes a site's atoms differ, the largest is given. An NQR line leaves out the hyperfine field of that order, which would split it.", "The remaining notes are on the crystal's structure and ground state.", "r²SCAN can give a metal moments that are too large, or that the real one lacks, and can choose the wrong order."], "caution": "Some of these results are doubtful; see the notes after them.", "values": {"sites": {"Ti1": {"Vzz_1e21_V_per_m2": 4.42, "asymmetry": 0.85, "isotope": "49Ti", "quadrupole_coupling_size_MHz": 26.4, "highest_NQR_line_MHz": 5.22}, "Ti2": {"Vzz_1e21_V_per_m2": 2.79, "asymmetry": 0.93, "isotope": "49Ti", "quadrupole_coupling_size_MHz": 16.7, "highest_NQR_line_MHz": 3.24}, "Pd": {"Vzz_1e21_V_per_m2": 2.48, "asymmetry": 0.23, "isotope": "105Pd", "quadrupole_coupling_size_MHz": 39.5, "highest_NQR_line_MHz": 11.7}, "Pt": {"Vzz_1e21_V_per_m2": 19.2, "asymmetry": 0.36, "Vzz_axis": "along a"}, "In": {"Vzz_1e21_V_per_m2": 8.04, "asymmetry": 0.25, "isotope": "115In", "quadrupole_coupling_size_MHz": 150, "highest_NQR_line_MHz": 24.9}, "Al": {"Vzz_1e21_V_per_m2": 1.57, "asymmetry": 0.58, "isotope": "27Al", "quadrupole_coupling_size_MHz": 5.58, "highest_NQR_line_MHz": 1.58}}}, "structure": {"cell": {"a": 3.102, "b": 12.978, "c": 7.532}, "sites": [["Ti", "2a", 0, 0, 0], ["Ti", "4d", 0, 0.1909, 0.413], ["Pd", "2a", 0, 0, 0.582], ["Pt", "4e", 0.5, 0.1621, 0.1152], ["In", "4e", 0.5, 0.1399, 0.7495], ["Al", "2b", 0.5, 0, 0.3204]], "relaxed_in": "r²SCAN", "starting_structure": "a calculated one from the Open Quantum Materials Database"}, "ground_state": {"method": "r²SCAN", "program": "our DFT code", "energy_above_hull_meV_per_atom": 30, "magnetic_order": "antiferromagnetic", "kind_of_order_is_decided_in_this_method": false}, "notes_on_the_results": {"notes": ["By Löwdin's projections in our DFT code, Pt's d orbitals hold 8.95 electrons, and dxy + dx²−y² − (dxz + dyz)/2 − dz² is −0.06, with z along the axis of Vzz. These counts move charge from anions to cations, so they compare only between sites with like neighbours, and to about 0.03 electron. A positive imbalance makes Vzz more positive, but uneven p orbitals, which aren't counted, often outweigh it.", "The gradient at Pd and Pt is what is left of large parts that cancel. In our repeats of gradients over 0.3 × 10²¹ V/m² that passed our other checks, our DFT code's and VASP's sizes differed by over a quarter at 3 of 36 sites of Pd.", "At Ti1, Ti2, Pd, In and Al, a coarser mesh of k-points may change the gradient by up to a quarter, or by 0.04 × 10²¹ V/m² where it is small.", "Where the asymmetry is near 1, Vzz's sign and axis say little.", "The remaining notes are on the crystal's structure and ground state.", "The magnetic order is undecided, since the lowest states are too close to rank with confidence."]}, "run_times": {"this_property": ["Our DFT code, r²SCAN single point with electric field gradients (18 atoms, 616 k-points, spin-polarised): 1.9 min on 16 vCPUs (Intel Xeon).", "Our DFT code, r²SCAN single point with electric field gradients on a coarser k-mesh as a check (18 atoms, 300 k-points, spin-polarised): 84 s on 16 vCPUs (Intel Xeon).", "Our DFT code, r²SCAN single point (18 atoms, 300 k-points, spin-polarised): 72 s on 16 vCPUs (AMD EPYC).", "Together these used 73 vCPU-minutes."]}}